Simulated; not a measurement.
{"formula": "La2Co2O7", "space_group": "I-4", "property": "refractive index and optical absorption", "method": {"name": "r²SCAN+U by independent particles, moved to HSE06's gap, without excitons, local fields, phonons or spin–orbit coupling", "program": "dft", "known_error": "We have no test on magnets, and in our tests on 54 other crystals with direct gaps over 1.2 eV, it missed the refractive index measured below the gap by 3% on average."}, "notes": ["HSE06 can hold up moments and open a false gap in a compound that is really a metal, as many with one d electron or a mixed valence are.", "The onsets share the error of HSE06's gap. In our tests on 44 magnetic insulators of 3d metals, HSE06 missed the measured gap, mostly an edge of absorption, by 0.7 eV on average, and was usually too wide.", "The remaining notes are on the crystal's structure and ground state.", "In our tests on oxides, the gap in r²SCAN with a U missed measured ones by 0.5 eV on average, and was about as often too wide as too narrow.", "r²SCAN+U can choose the wrong magnetic order, or give one to a crystal that really has none.", "With a U, an order of the d orbitals can distort a crystal far more than it really does."], "caution": "Some of these results are doubtful; see the notes after them.", "structure": {"cell": {"a": 7.33, "c": 10.46}, "sites": [["La", "8g", 0.0158, 0.2491, 0.1258], ["Co", "8g", 0.0017, 0.2529, 0.6289], ["O", "2a", 0, 0, 0], ["O", "2c", 0, 0.5, 0.25], ["O", "4e", 0, 0, 0.2951], ["O", "4f", 0, 0.5, 0.5504], ["O", "8g", 0.1835, 0.2081, 0.5191], ["O", "8g", 0.1946, 0.7032, 0.7285]], "relaxed_in": "r²SCAN+U (U = 2.3 eV on Co)", "starting_structure": "a guess, made by putting other elements into a known structure and scaling its cell"}, "values": {"refractive_index_at_long_wavelengths": 3.16, "electronic_permittivity": 10.0, "refractive_index_at_589_nm": 3.11, "refractive_index_at_589_nm_by_polarisation": {"across c": 3.03, "along c": 3.27}, "birefringence_at_long_wavelengths": 0.19, "birefringence_at_589_nm": 0.243, "abbe_number": null, "onset_of_direct_absorption_at_1_per_μm_eV": 0.81, "onset_above_band_gap_eV": 0.15, "onset_of_direct_absorption_at_10_per_μm_eV": 1.39, "direct_absorption_at_589_nm_per_μm": 33, "efficiency_of_an_ideal_solar_cell_0.5_μm_thick_by_direct_absorption_percent": 19.5}, "ground_state": {"method": "r²SCAN+U", "program": "dft", "energy_above_hull_meV_per_atom": 188, "magnetic_order": "antiferromagnetic"}, "notes_on_the_results": {"notes": ["Every transition is moved up by 0.55 eV, which makes the least direct gap 0.75 eV, as in HSE06. The band gap in HSE06 is 0.67 eV, and without phonons nothing is absorbed between the two.", "The transition across r²SCAN+U's least direct gap is forbidden or nearly so: its Kane energy 2|p|²/m is under 0.01 eV. The first transition at that point whose mean Kane energy is 1 eV or more lies 2.46 eV higher.", "Some polarisation reaches 1 per μm at 0.80 eV, and at 0.95 eV all of them do, a spread of 0.15 eV. By axis, it is first reached at 0.80 eV across c and 0.95 eV along c.", "Up to 8 eV, the mean ε₂, smoothed by 0.1 eV, has peaks of 9.3 at 2.5 eV and 3.0 at 7.3 eV.", "Light of 589 nm lies above the direct gap, so the index there is the real part of a complex one, which we haven't tested and which can change fast with the wavelength. The mean index doesn't rise from 656 nm to 486, where it is 3.26 and 2.86, so it has no Abbe number.", "Sunlight (AM1.5G) offers 61.1 mA/cm² above the band gap of 0.67 eV, of which a film 500 nm thick on a mirror, with no reflection at its front, absorbs 54.2 by direct transitions. With only the radiative loss of a perfect absorber with that gap, a film's efficiency would be 19.5%. That is as uncertain as the absorption near the edge.", "The shift exceeds the gap that it corrects, so the strength of the absorption near the edge is uncertain. Where that absorption is strong, the index is uncertain too, even at long wavelengths. In a magnet one shift for all transitions is crude, and those within an ion's own shell, which colour many such crystals, are missing. r²SCAN+U misplaces the f levels of La, so the transitions from or to them are unreliable.", "The remaining notes are on the crystal's structure and ground state.", "The crystal's relaxation began in space group Fd-3m with 22 atoms in the primitive cell, and didn't keep that symmetry.", "Against the structure on which the magnetic orders were first compared, the lowest one's relaxation shifts atoms by up to 0.12 Å."]}, "run_times": {"this_property": ["HSE06 single point with band energies, 3 runs (44 atoms, 16 k-points, spin-polarised): from 83 s (bands at 4 k-points) to 2.5 min (bands at 6 k-points) on 32 vCPUs (AMD EPYC), summing to 5.7 min.", "PBEsol+U single point, 2 runs (44 atoms, 4 k-points, spin-polarised): 16 to 25 s each on 4 vCPUs (AMD EPYC).", "PBEsol+U search for the lowest filling of the orbitals (44 atoms, 4 k-points, spin-polarised, light settings): 4.2 min on 4 vCPUs (AMD EPYC).", "r²SCAN+U single point with independent-particle optics, 2 runs (44 atoms, 72 k-points, spin-polarised): 4.1 min (1 k-point for the optics, 186 empty bands) and 1.8 h (260 empty bands, k·p interpolation between the k-points) on 16 vCPUs (AMD EPYC).", "Together these used 34 vCPU-hours."]}}